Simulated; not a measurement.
{"formula": "La2Zn4Al3Ge", "space_group": "P-4m2", "property": "plasma frequency and Fermi velocity", "method": {"name": "r²SCAN", "program": "The DFT code and BoltzTraP2 26.3.1", "known_error": "In our tests on 28 metals, its plasma frequencies missed the measured ones by 13% in the median and were mostly too high, most of all in the magnets Fe and FeSn, at 1.7 and 2.6 times the measured."}, "notes": ["BoltzTraP2 interpolated the bands from 1650 irreducible k-points. The sums over the Fermi surface are at 300 K, without spin–orbit coupling. The plasma frequency is Drude's, unscreened. All electrons are taken to have one mean free path λ, which isn't calculated. Correlations that make electrons heavier are left out."], "values": {"plasma_frequency_eV": 3.67, "rms_fermi_velocity_1e5_m_per_s": 6.27, "resistivity_times_mean_free_path_1e-16_ohm_m2": 25.0, "lowest_plasma_frequency_eV": 2.62, "highest_plasma_frequency_eV": 4.09, "resistivity_times_mean_free_path_along_best_axis_1e-16_ohm_m2": 21.4, "resistivity_times_mean_free_path_along_worst_axis_1e-16_ohm_m2": 38.0}, "structure": {"cell": {"a": 4.336, "c": 10.579}, "sites": [["La", "2g", 0, 0.5, 0.2483], ["Zn", "1a", 0, 0, 0], ["Zn", "1b", 0.5, 0.5, 0], ["Zn", "2g", 0, 0.5, 0.6357], ["Al", "1c", 0.5, 0.5, 0.5], ["Al", "2g", 0, 0.5, 0.8716], ["Ge", "1d", 0, 0, 0.5]], "relaxed_in": "r²SCAN", "starting_structure": "a calculated one from the Alexandria database"}, "ground_state": {"method": "r²SCAN", "program": "dft", "energy_above_hull_meV_per_atom": 61, "magnetic_order": "none"}, "notes_on_the_results": {"notes": ["The plasma frequency is 4.09 eV in the ab plane and 2.62 along c, with a root mean square of 3.67. On their own k-mesh, these sums have 0.26 states per eV and atom at the Fermi level.", "The resistivity times λ is 21.4 × 10⁻¹⁶ Ω m² in the ab plane and 38.0 along c, with a harmonic mean of 25.0."]}, "run_times": {"this_property": ["r²SCAN single point with band energies (10 atoms, 256 k-points, bands at 50 k-points): 20 s on 4 vCPUs (AMD EPYC).", "r²SCAN single point with band energies, 8 runs (10 atoms, 256 k-points): from 14 s (bands at 252 k-points) to 46 s (bands at 660 k-points) on 16 vCPUs, summing to 3.8 min.", "BoltzTraP2, band interpolation and Boltzmann transport, 5 runs (10 atoms, 5 bands): from 3 s (50 irreducible k-points) to 18 s (1,650 irreducible k-points) on 4 vCPUs (AMD EPYC), summing to 34 s.", "Together these used 64 vCPU-minutes."]}}